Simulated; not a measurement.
{"formula": "Tl2NiInF6", "space_group": "Fm-3m", "property": "orbital make-up of the electronic states", "method": {"name": "r²SCAN+U (U = 2.4 eV on Ni), with Löwdin's projections of the states", "program": "our DFT code", "known_error": "In our tests on eleven compounds of Cr to Ni, VASP's U, which acts on other orbitals than our DFT code's, gave the d states 1 to 9 points more of the valence edge, in one made the lowest empty state another band's, and moved the d states' centre up by up to 0.4 eV and the anion's p down by up to 0.6 in the five where those were compared, while another choice of orbitals often changes a share by 10 to 60% of itself."}, "notes": ["Our DFT code projects the states on free atoms' orbitals, made orthogonal by Löwdin's method, and our own script averages over energy, so counts and shares are approximate.", "A shell's centre is the mean energy of the middle 80% of its filled states, over all its element's atoms, and its marks are the means around their 10% and 90% points. Its count includes its share of the bonds, so a formally empty shell has one too.", "What a shell has below the lowest energy that is counted, as in the 2s bands of N, O and F, is left out, so its count can be short.", "Energies are from the valence-band top, and states are counted down to −12 eV, or −17 for Tl 6s and In 5s. A shell may have gaps between its marks, so its centre is a mean and needn't be a level. Weight in a distant band can pull a mark far out, and the centre too.", "The U lowers the filled states of the shell that it acts on and raises the empty ones, so these figures depend on its size.", "The shares of the highest filled and the lowest empty state are means over any states that are degenerate with them. Those within 0.3 eV can differ, since a flatter band nearby can outweigh that state.", "The rest of the states lies in shells that aren't named, such as most elements' outer s, or in no orbital, as between the atoms. Most metals' empty p shells aren't projected on, so their neighbours' counts and shares take in part of that weight.", "These states are calculated without spin–orbit coupling, which would split In 5p and Tl 6p.", "The remaining notes are on the crystal's structure and ground state.", "In our tests on five chlorides and bromides, the gap in r²SCAN with a U was up to 1.5 eV too narrow. We have tested no fluoride, whose gap may be several eV too narrow.", "r²SCAN+U can choose the wrong magnetic order, or give one to a crystal that really has none."], "caution": "The crystal's structure or ground state is in some doubt; see the notes after the results.", "structure": {"cell": {"a": 8.562}, "sites": [["Tl", "8c", 0.25, 0.25, 0.25], ["Ni", "4a", 0, 0, 0], ["In", "4b", 0.5, 0.5, 0.5], ["F", "24e", 0.2362, 0, 0]], "relaxed_in": "r²SCAN+U (U = 2.4 eV on Ni)", "starting_structure": "a calculated one from the Alexandria database"}, "values": {"filled_shells": {"Tl 6s": {"electrons_per_atom": 1.8, "centre_eV": -5.38, "lower_mark_eV": -7.8, "upper_mark_eV": -3.7}, "Tl 6p": {"electrons_per_atom": 0.5, "centre_eV": -5.91, "lower_mark_eV": -7.5, "upper_mark_eV": -1.2}, "Ni 3d": {"electrons_per_atom": 8.2, "centre_eV": -4.62, "lower_mark_eV": -7.6, "upper_mark_eV": -3.4}, "In 5s": {"electrons_per_atom": 0.9, "centre_eV": -4.25, "lower_mark_eV": -9.0, "upper_mark_eV": -0.1}, "In 5p": {"electrons_per_atom": 0.6, "centre_eV": -7.32, "lower_mark_eV": -8.1, "upper_mark_eV": -5.0}, "F 2p": {"electrons_per_atom": 5.6, "centre_eV": -6.22, "lower_mark_eV": -7.9, "upper_mark_eV": -4.6}}, "shares_within_0.3_eV_of_the_valence_band_top_percent": {"In 5s": 51, "F 2p": 19, "Tl 6p": 11, "Ni 3d": 6, "Tl 6s": 5, "the rest": 8}, "shares_within_0.3_eV_of_the_conduction_band_bottom_percent": {"In 5s": 41, "Tl 6p": 24, "F 2p": 21, "Tl 6s": 4, "Ni 3d": 1, "the rest": 9}, "shares_of_the_highest_filled_state_percent": {"In 5s": 52, "F 2p": 23, "Tl 6p": 13, "Tl 6s": 5, "the rest": 7}, "shares_of_the_lowest_empty_state_percent": {"Tl 6p": 45, "F 2p": 22, "In 5s": 21, "Ni 3d": 3, "the rest": 10}, "other_spins_edge_below_the_valence_band_top_eV": 3.53, "other_spins_edge_above_the_conduction_band_bottom_eV": 0.92, "top_and_bottom_have_opposite_spins": true}, "ground_state": {"method": "r²SCAN+U", "program": "our DFT code", "energy_above_hull_meV_per_atom": 129, "magnetic_order": "ferromagnetic"}, "notes_on_the_results": {"notes": ["The remaining notes are on the crystal's structure and ground state.", "The lowest calculated mixture of competing phases rests on the fitted energy of Ni, with which that metal's compounds are usually off by 0.1 eV for each of its atoms, and seldom by over 0.3. Alloys and other metal-rich compounds of Ni are left out in r²SCAN+U, and one of them might lower the mixture.", "The electrons with a U may settle in several states, and this is the lowest that a search found in this cell."]}, "run_times": {"this_property": ["Our DFT code, r²SCAN+U single point with density of states (10 atoms, 6×6×6 k-mesh, 11×11×11 k-mesh for the density of states, spin-polarised): 16 s on 16 vCPUs (Intel Xeon)."]}}